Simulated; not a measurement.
{"formula": "PrCuSe2", "space_group": "P2_1/c", "property": "electric field gradients and quadrupole couplings", "method": {"name": "r²SCAN", "program": "our DFT code", "known_error": "In our tests on 74 crystals, 83 quadrupole couplings of various elements lay typically 10% from the measured ones, and within 25% four times in five, though small ones can be far off."}, "notes": ["The gradients are for atoms at rest. Vzz is the tensor's principal value of largest size. A coupling is the size of eQVzz/h, for the isotope's tabulated quadrupole moment Q (Stone, IAEA, INDC(NDS)-0833, 2021). A site's number counts its element's sites in the structure's order.", "Any hyperfine field from the 4f moments of Pr is left out.", "The remaining notes are on the crystal's structure and ground state.", "Pr is calculated as trivalent, with its 4f electrons held in the core, so their moment and levels are left out. Its PAW file is pslibrary's, regenerated with an added f projector that was set by agreement with VASP.", "r²SCAN puts Cu's and Ag's filled d levels too high, so such a compound's gap is typically 0.6 to 1.1 eV too narrow, and can close."], "values": {"sites": {"Pr": {"Vzz_1e21_V_per_m2": null}, "Cu": {"Vzz_1e21_V_per_m2": 1.41, "asymmetry": 0.47, "Vzz_axis": "at 86° to its shortest bond (to Se)", "isotope": "63Cu", "quadrupole_coupling_size_MHz": 7.49, "highest_NQR_line_MHz": 3.88}, "Se1": {"Vzz_1e21_V_per_m2": 9.81, "asymmetry": 0.67}, "Se2": {"Vzz_1e21_V_per_m2": 17.4, "asymmetry": 0.29}}}, "structure": {"cell": {"a": 6.788, "b": 7.527, "c": 7.216, "beta": 96.86}, "sites": [["Pr", "4e", 0.1921, 0.048, 0.3], ["Cu", "4e", 0.4309, 0.6572, 0.4513], ["Se", "4e", 0.086, 0.7237, 0.4979], ["Se", "4e", 0.4065, 0.1135, 0.7229]], "relaxed_in": "r²SCAN", "starting_structure": "a measured one from the Crystallography Open Database"}, "ground_state": {"method": "r²SCAN", "program": "our DFT code", "energy_above_hull_meV_per_atom": 0, "magnetic_order_without_4f_moments": "none"}, "notes_on_the_results": {"notes": ["In 10²¹ V/m², Vzz comes out as −8.02 (asymmetry 0.27) at Pr. That isn't given as a value, since the 4f electrons are frozen as a round shell, which leaves out their own gradient.", "By Löwdin's projections, Cu's d orbitals hold 9.81 electrons, and dxy + dx²−y² − (dxz + dyz)/2 − dz² is −0.01, with z along the axis of Vzz. These counts move charge from anions to cations, so they compare only between sites with like neighbours, and to about 0.03 electron. A positive imbalance makes Vzz more positive, but uneven p orbitals, which aren't counted, often outweigh it."]}, "run_times": {"this_property": ["Our DFT code, r²SCAN single point with electric field gradients (16 atoms, 120 k-points): 19 s on 16 vCPUs (AMD EPYC).", "Our DFT code, r²SCAN single point (16 atoms, 120 k-points): 19 s on 16 vCPUs (AMD EPYC).", "Together these used 10 vCPU-minutes."]}}